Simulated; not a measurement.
{"material": "amorphous SiO₂/largely crystalline HfO₂ with an oxide layer of 50% Bi and 50% Sc, at 3.6×10¹⁴ cations/cm²", "family": "thinner and thicker dipole layers between amorphous silica and largely crystalline hafnia", "design": {"dopant": "Sc", "codopant": "Bi", "share": 50, "cations": 4}, "added_cations_1e14_per_cm2": {"Bi": 1.81, "Sc": 1.81}, "method": "Learned potentials made this structure. NEP89 quenched the two films, and PET-MAD relaxed them, and then, with every mass set to 25 u, melted the middle of the stack at 5000 K, held it at 3200 K for 4.5 ps, cooled it to 1400 K in 9 ps and then to 100 K, and relaxed it. r²SCAN at 500 eV (PAW, Γ point, dipole correction) then relaxed it for up to 12 steps, towards 0.12 eV/Å. Atoms tagged 0 stayed where the potentials put them, and those tagged 2 moved as one body. The undoped stacks' and crystalline oxides' values were calculated beforehand in the DFT code, with the same PAW files. A threshold shift is the vacuum step of a blank, which is the same stack with a layer of HfO₂, less this stack's. The blank's layer has as many cations as this one. What HSE06 adds to the blank is taken from a blank with eight. No cell was tested for whether bonds still join the silica to the hafnia.", "check_against_measurements": "At this dose the method failed its check. With La, Al and Y, mean shifts from the blank were 0.165 V off, where predicting no shift gives 0.166, though the three came out in the measured order. From the stack with no layer, which wasn't the check's zero, they were 0.05 V off. The measured values were interpolated or scaled from other doses, and the other elements and quantities are unchecked at this one. No measured shift was compared for Bi. Measured with Sc alone, in other stacks: −0.05 V for a whole film of its oxide, with fixed charge taken out (Adachi et al., ECS Transactions 11(4), 157, 2007).", "limits": "There is no silicon channel, gate metal or fixed charge, and the layer was put at the interface by hand. The potentials have no explicit long-range electrostatics. PET-MAD's energies favour large dipoles more than r²SCAN's do, so it probably exaggerates differences between layers. The slab's free faces can set its gap. The melt's height is fixed by an assumed volume for each oxide, which the added thickness mostly repeats.", "note": "This is one small glass. Its step scatters from glass to glass by 0.6 to 1.2 V, depending on the layer, so only the mean of many is a prediction. A state's shares are as the DFT code divides it among the atoms, and another division would give other shares.", "zero_of_the_shifts": "The blank only adds HfO₂ to HfO₂, which should shift nothing, yet its vacuum step lies 0.21 ± 0.05 V from that of the stack with no layer, for an unknown cause. So the zero of these shifts is unsure by about that much, and those from the blank were mostly more negative than the measured ones.", "threshold_shift_of_all_cells_V": {"mean": -0.332, "standard_error": 0.062, "cells": 126, "mean_from_the_stack_with_no_layer": -0.119}, "r2SCAN": {"vacuum_step_hafnia_less_silica_eV": -0.749, "slab_gap_eV": 3.798, "highest_filled_state_shares": {"O": 0.95, "Si": 0.0, "Hf": 0.05, "Bi": 0.0, "Sc": 0.0}, "lowest_empty_state_shares": {"O": 0.41, "Si": 0.03, "Hf": 0.01, "Bi": 0.51, "Sc": 0.04}, "threshold_shift_V": -0.673, "largest_force_left_eV_per_angstrom": 0.069, "dopants": {"Bi": {"effective_coordination_number": 3.11, "oxygen_bond_angstrom": 2.154, "share_of_its_oxygens_on_Si": 0.43, "share_of_its_oxygens_on_Hf": 0.71}, "Sc": {"effective_coordination_number": 4.42, "oxygen_bond_angstrom": 2.06, "share_of_its_oxygens_on_Si": 0.78, "share_of_its_oxygens_on_Hf": 0.44}}, "Si_O_Si_bridges": 39, "oxygens_on_one_Si": 19, "O_O_bonds": 0}, "HSE06_on_that_structure": {"vacuum_step_hafnia_less_silica_eV": -0.814, "slab_gap_eV": 4.814}, "structure_from_the_learned_potentials": {"cell_angstrom": [10.5, 10.5, 28.0], "elements": "O Si Si Si O O O Si O O O O O O O Si O O Si Si O O Si O O Si O O Si O Si O Si O Si O O O Si O O O O O Si Si O O O Si O O O O Si O O Si O O O O O Si O Si O Si Si Si O O O O Hf O O O Hf Hf O Hf O Hf Hf O O Hf O O O O Hf O O O O Hf Hf O O O Hf O O Hf O O O O Hf O Hf Hf O O Hf Hf Hf O O O O O O O O O Hf O O Hf Hf Hf Hf O O O O Hf O O O O O O O Bi Sc O Bi Sc O O", "tags": "0001010110010101001110110111000101111000000100001001010101111010110001011212121111122222121211121222222211212221121212112122121111212212112221111111111111", "positions_angstrom": [[7.743, 0.365, 5.674], [9.655, 6.299, 8.293], [7.18, 1.645, 6.55], [0.302, 7.062, 11.016], [1.966, 5.513, 5.876], [2.317, 3.435, 9.717], [10.245, 7.582, 7.508], [2.282, 9.191, 10.435], [1.042, 1.867, 11.389], [6.762, 8.245, 5.48], [7.498, 1.3, 8.127], [10.034, 3.066, 9.784], [8.402, 5.485, 7.643], [3.271, 1.692, 13.226], [0.429, 5.288, 8.215], [7.309, 1.901, 15.929], [3.124, 0.401, 6.901], [3.268, 7.054, 7.639], [3.061, 8.791, 14.971], [3.342, 6.541, 10.982], [8.767, 8.242, 17.777], [9.973, 4.476, 5.923], [5.514, 5.382, 12.776], [3.717, 9.651, 13.744], [5.882, 6.712, 7.467], [4.328, 5.961, 15.488], [7.28, 9.418, 12.894], [7.158, 10.058, 10.252], [1.796, 0.036, 7.771], [5.55, 1.588, 6.35], [4.544, 6.226, 8.225], [3.409, 8.146, 10.923], [3.195, 3.532, 8.317], [9.647, 6.683, 9.868], [0.22, 9.575, 15.001], [0.54, 0.479, 14.222], [9.236, 8.988, 14.704], [1.057, 1.199, 8.665], [6.973, 10.341, 8.676], [4.412, 6.795, 5.341], [4.245, 4.676, 7.843], [9.366, 8.758, 5.489], [4.045, 2.17, 8.426], [5.208, 5.171, 14.389], [7.913, 9.271, 6.069], [8.308, 4.665, 6.245], [7.144, 5.593, 5.442], [2.264, 9.379, 8.816], [1.731, 6.193, 10.893], [2.872, 6.86, 6.061], [5.365, 10.351, 8.318], [4.432, 6.167, 9.818], [7.734, 9.245, 7.718], [2.81, 10.471, 11.288], [6.051, 6.814, 5.856], [0.81, 8.622, 10.846], [7.751, 3.126, 6.219], [6.89, 0.02, 11.784], [7.587, 1.496, 12.022], [3.922, 7.436, 14.992], [0.474, 9.878, 16.617], [1.903, 3.441, 7.305], [5.828, 3.894, 12.228], [0.908, 4.65, 6.782], [9.986, 6.848, 12.37], [3.738, 0.28, 12.582], [0.64, 10.018, 6.8], [0.274, 8.526, 6.308], [4.538, 0.976, 7.468], [1.03, 2.38, 9.853], [1.712, 7.989, 5.671], [5.311, 0.511, 12.09], [8.829, 4.219, 18.803], [2.216, 5.824, 20.838], [9.61, 2.388, 18.517], [10.19, 2.329, 20.632], [5.968, 9.308, 16.817], [2.217, 9.325, 20.841], [4.839, 2.334, 18.396], [4.528, 5.593, 18.648], [5.914, 4.105, 19.052], [9.544, 3.859, 15.096], [0.68, 7.475, 18.952], [3.683, 9.323, 22.238], [6.347, 0.58, 21.136], [7.462, 2.332, 20.839], [4.935, 5.83, 20.654], [6.347, 7.578, 21.137], [1.096, 3.316, 14.958], [4.978, 0.577, 22.611], [6.968, 7.606, 15.016], [7.793, 4.08, 22.655], [10.385, 9.257, 18.507], [3.242, 2.226, 16.746], [0.994, 4.212, 18.944], [7.46, 9.33, 20.842], [6.118, 2.373, 16.92], [3.683, 2.323, 22.238], [8.94, 2.329, 22.219], [10.232, 7.579, 22.586], [7.792, 0.582, 22.654], [10.188, 5.828, 20.631], [3.682, 5.824, 22.236], [4.934, 9.329, 20.655], [3.604, 7.396, 18.557], [1.241, 2.078, 13.341], [2.535, 7.573, 22.655], [7.604, 2.908, 14.585], [2.535, 4.074, 22.654], [4.978, 7.575, 22.612], [1.103, 0.574, 21.119], [5.374, 5.994, 16.79], [10.19, 5.606, 18.543], [1.103, 4.074, 21.117], [6.177, 0.586, 19.046], [2.534, 0.573, 22.659], [7.148, 9.621, 15.024], [8.94, 5.828, 22.219], [1.914, 3.821, 16.928], [8.719, 2.693, 16.622], [10.233, 4.075, 22.587], [0.042, 4.97, 16.652], [10.23, 0.578, 22.587], [4.978, 4.077, 22.613], [6.275, 7.997, 18.988], [4.936, 2.33, 20.656], [8.999, 0.421, 18.768], [3.72, 0.471, 18.579], [2.171, 0.644, 17.302], [1.473, 8.569, 14.645], [2.218, 2.322, 20.841], [4.553, 9.072, 18.396], [1.102, 7.575, 21.117], [8.939, 9.328, 22.219], [7.404, 9.747, 18.217], [7.462, 5.829, 20.84], [9.927, 3.266, 13.086], [0.713, 2.162, 17.372], [7.793, 7.578, 22.653], [6.347, 4.079, 21.137], [10.188, 9.328, 20.632], [3.198, 9.529, 16.43], [1.151, 0.27, 19.02], [7.965, 0.364, 16.395], [6.784, 6.32, 12.487], [3.036, 5.237, 16.067], [4.043, 5.923, 12.284], [7.538, 6.414, 16.581], [8.314, 7.16, 13.381], [8.638, 5.612, 14.798], [8.718, 3.401, 11.358], [6.084, 2.312, 13.305], [3.447, 3.989, 18.446], [6.25, 0.919, 14.777]]}, "structure_after_r2SCAN": {"cell_angstrom": [10.5, 10.5, 28.0], "elements": "O Si Si Si O O O Si O O O O O O O Si O O Si Si O O Si O O Si O O Si O Si O Si O Si O O O Si O O O O O Si Si O O O Si O O O O Si O O Si O O O O O Si O Si O Si Si Si O O O O Hf O O O Hf Hf O Hf O Hf Hf O O Hf O O O O Hf O O O O Hf Hf O O O Hf O O Hf O O O O Hf O Hf Hf O O Hf Hf Hf O O O O O O O O O Hf O O Hf Hf Hf Hf O O O O Hf O O O O O O O Bi Sc O Bi Sc O O", "tags": "0001010110010101001110110111000101111000000100001001010101111010110001011212121111122222121211121222222211212221121212112122121111212212112221111111111111", "positions_angstrom": [[7.743, 0.365, 5.674], [9.655, 6.299, 8.293], [7.18, 1.645, 6.55], [0.312, 7.087, 10.991], [1.966, 5.513, 5.876], [2.314, 3.456, 9.706], [10.245, 7.582, 7.508], [2.279, 9.221, 10.433], [1.04, 1.875, 11.327], [6.762, 8.245, 5.48], [7.498, 1.3, 8.127], [10.031, 3.094, 9.713], [8.402, 5.485, 7.643], [3.364, 1.82, 13.089], [0.429, 5.288, 8.215], [7.418, 2.04, 15.753], [3.124, 0.401, 6.901], [3.268, 7.054, 7.639], [3.157, 8.88, 14.831], [3.332, 6.575, 10.956], [8.894, 8.401, 17.591], [9.973, 4.476, 5.923], [5.548, 5.459, 12.644], [3.798, 9.768, 13.624], [5.882, 6.712, 7.467], [4.439, 6.072, 15.341], [7.337, 9.5, 12.805], [7.212, 10.066, 10.227], [1.796, 0.036, 7.771], [5.55, 1.588, 6.35], [4.544, 6.226, 8.225], [3.402, 8.178, 10.935], [3.195, 3.532, 8.317], [9.644, 6.694, 9.86], [0.333, 9.661, 14.852], [0.675, 0.57, 14.092], [9.344, 9.103, 14.563], [1.057, 1.199, 8.665], [6.973, 10.341, 8.676], [4.412, 6.795, 5.341], [4.245, 4.676, 7.843], [9.366, 8.758, 5.489], [4.045, 2.17, 8.426], [5.302, 5.233, 14.263], [7.913, 9.271, 6.069], [8.308, 4.665, 6.245], [7.144, 5.593, 5.442], [2.264, 9.379, 8.816], [1.731, 6.221, 10.827], [2.872, 6.86, 6.061], [5.365, 10.351, 8.318], [4.442, 6.208, 9.811], [7.734, 9.245, 7.718], [2.833, 10.533, 11.211], [6.051, 6.814, 5.856], [0.806, 8.653, 10.845], [7.751, 3.126, 6.219], [6.941, 0.116, 11.723], [7.622, 1.596, 11.924], [4.041, 7.541, 14.82], [0.605, 9.991, 16.451], [1.903, 3.441, 7.305], [5.888, 3.992, 12.059], [0.908, 4.65, 6.782], [10.024, 6.839, 12.348], [3.795, 0.384, 12.464], [0.64, 10.018, 6.8], [0.274, 8.526, 6.308], [4.538, 0.976, 7.468], [1.016, 2.403, 9.81], [1.712, 7.989, 5.671], [5.359, 0.601, 11.961], [8.951, 4.368, 18.647], [2.361, 5.971, 20.653], [9.728, 2.533, 18.355], [10.334, 2.475, 20.446], [6.09, 9.461, 16.67], [2.362, 9.471, 20.656], [4.958, 2.473, 18.217], [4.629, 5.72, 18.483], [6.032, 4.253, 18.86], [9.631, 4.014, 14.951], [0.805, 7.618, 18.773], [3.827, 9.47, 22.053], [6.492, 0.727, 20.951], [7.607, 2.478, 20.654], [5.079, 5.976, 20.469], [6.492, 7.725, 20.952], [1.188, 3.453, 14.824], [5.122, 0.724, 22.426], [7.046, 7.734, 14.897], [7.938, 4.227, 22.47], [10.516, 9.392, 18.333], [3.349, 2.368, 16.565], [1.107, 4.367, 18.758], [7.604, 9.476, 20.656], [6.217, 2.51, 16.729], [3.827, 2.469, 22.053], [9.084, 2.475, 22.034], [10.376, 7.725, 22.401], [7.936, 0.728, 22.469], [10.332, 5.974, 20.446], [3.826, 5.97, 22.051], [5.079, 9.475, 20.47], [3.73, 7.541, 18.403], [1.321, 2.194, 13.244], [2.679, 7.719, 22.47], [7.669, 3.041, 14.407], [2.679, 4.22, 22.469], [5.122, 7.721, 22.426], [1.247, 0.72, 20.934], [5.485, 6.129, 16.633], [10.297, 5.761, 18.367], [1.247, 4.22, 20.931], [6.307, 0.742, 18.867], [2.679, 0.72, 22.474], [7.261, 9.745, 14.908], [9.084, 5.974, 22.034], [2.018, 3.953, 16.782], [8.818, 2.848, 16.454], [10.378, 4.222, 22.402], [0.13, 5.124, 16.476], [10.375, 0.725, 22.402], [5.122, 4.224, 22.428], [6.411, 8.133, 18.805], [5.08, 2.477, 20.47], [9.133, 0.567, 18.6], [3.847, 0.62, 18.395], [2.295, 0.776, 17.123], [1.573, 8.638, 14.493], [2.362, 2.469, 20.656], [4.673, 9.211, 18.233], [1.246, 7.721, 20.932], [9.083, 9.474, 22.034], [7.533, 9.903, 18.065], [7.606, 5.975, 20.654], [10.009, 3.369, 12.967], [0.825, 2.289, 17.212], [7.937, 7.725, 22.468], [6.492, 4.226, 20.952], [10.332, 9.475, 20.446], [3.309, 9.633, 16.275], [1.29, 0.398, 18.838], [8.087, 0.524, 16.236], [6.77, 6.448, 12.333], [3.136, 5.378, 15.931], [4.02, 5.927, 12.244], [7.645, 6.56, 16.467], [8.308, 7.264, 13.252], [8.661, 5.733, 14.664], [8.737, 3.495, 11.299], [6.073, 2.424, 13.196], [3.556, 4.111, 18.296], [6.355, 1.025, 14.619]]}, "run_times": ["melt and quench of 2 cells with the learned potential PET-MAD, 64 runs (154 atoms): 2,175 to 4,203 s each on 4 vCPUs (AMD EPYC, Intel Xeon).", "r²SCAN relaxation, 128 runs (154 atoms): 75 to 1,168 s each on 16 vCPUs (AMD EPYC, Intel Xeon).", "HSE06 single point, 4 runs (154 atoms): 345 to 671 s each on 16 vCPUs (AMD EPYC, Intel Xeon)."]}